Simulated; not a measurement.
{"formula": "Mg2Cd3TeS4", "space_group": "I-4m2", "property": "point defect", "of": {"defect": "N on Te's site"}, "method": {"name": "r²SCAN+rVV10 supercell at one k-point, searched from several starting structures in PBEsol, corrected for its size, and set against HSE06's band edges", "program": "VASP 6.6.1, with our DFT code for the band edges and the permittivity, and pydefect 0.10.1 for the correction", "known_error": "Twenty-four acceptors' levels were 0.26 eV from measured ones on average, and mostly too deep, and localised holes were up to 0.8 eV too deep; formation energies were 0.5 eV off for Schottky and Frenkel pairs, nearly all in halides, and a like calculation of neutral oxygen vacancies was 0.8 eV off."}, "notes": ["Charges from +1 to −1 were calculated, in a supercell of 90 atoms whose images lie 12.6 Å apart. There, at one mean-value k-point, away from Γ, VASP relaxed ten defect structures with PBEsol, and then, with r²SCAN+rVV10, the best at each charge that the defect held. A relaxation stops, often at its first step in the second functional, once it is predicted to gain under 4 meV more in the first or 8 meV in the second, and that gain is counted. One that runs out of steps may have up to 50 meV left. The size correction (after Kumagai and Oba) uses a static permittivity of 8.2 to 8.3 by axis.", "Only the nearest neighbours are listed, so longer bonds may be left out.", "The remaining notes are on the crystal's structure and ground state.", "The gap in r²SCAN+rVV10 is typically 20 to 30% too narrow, by our tests."], "caution": "Some of these results are doubtful; see the notes after them.", "values": {"host_band_gap_eV": 1.77, "stable_charges": [0, -1], "further_charges_may_be_stable": true, "transition_levels": [{"charges": "0/-1", "above_valence_band_eV": 0.3, "below_conduction_band_eV": 1.47}], "formation_energy_with_fermi_level_at_valence_band_top_eV": {"0": 2.92, "-1": 3.22}, "formation_energy_with_fermi_level_in_mid_gap_eV": 2.34, "growth_for_these_energies": {"favours_the_defect": "most", "chemical_potentials_from_elements_at_0_K_eV": {"N": -1.03, "Te": -1.03}, "in_equilibrium_with": ["the phases into which the crystal would decompose, in its place", "elemental Cd", "N₂ gas at 1000 K and 1 bar", "solid CdTe from the Materials Project"]}, "unpaired_electrons": {"0": 1, "-1": 0}}, "structure": {"cell": {"a": 4.211, "c": 28.906}, "sites": [["Mg", "4e", 0, 0, 0.4066], ["Cd", "2a", 0, 0, 0], ["Cd", "4e", 0, 0, 0.1875], ["Te", "2c", 0, 0.5, 0.25], ["S", "4f", 0, 0.5, 0.0495], ["S", "4f", 0, 0.5, 0.6375]], "relaxed_in": "r²SCAN+rVV10", "starting_structure": "a calculated one, made by putting other elements into a structure from the Materials Project or the Crystallography Open Database and relaxing it with the learned potential PET-OMat"}, "ground_state": {"method": "r²SCAN+rVV10", "program": "our DFT code", "energy_above_hull_meV_per_atom": 51, "magnetic_order": "none"}, "notes_on_the_results": {"notes": ["Aligned by the mean electrostatic potential, HSE06's valence-band top lies 0.26 eV below r²SCAN+rVV10's, and its conduction-band bottom 0.18 eV above r²SCAN+rVV10's, whose gap is 1.33 eV with the supercell's settings. These values leave out spin–orbit coupling, which narrows the ground state's gap by 0.09 eV. Unless it is said below, a deep level stays put while those edges move, so its depth changes by that edge's shift.", "At the level (0/−1) the hole is localised on a single N (one with 4 Cd neighbours). Its energy is taken from the orbital that it empties, in the distorted cell with that orbital filled, since r²SCAN would spread it out, and moves with the valence-band top from r²SCAN to HSE06. In our tests holes that spread this far over their neighbours came out 0.2 to 0.3 eV too deep in a cell of the usual size. So this acceptor may really be shallow. It isn't known whether the defect can turn positive, since no starting structure put a second hole into the first one's distortion.", "At a charge of −1, it has 4 Cd at 2.18 Å, where Te had 4 Cd at 2.77 Å. At a charge of 0 the defect has the localised hole. 42% of its orbital is on one N, with 23% in all on two Te and 12% in all on two Cd nearby. The N's 4 bonds to Cd, of 2.18 Å, lengthen by between 0.04 and 0.07 Å.", "These energies put the crystal 51 meV per atom above its competing phases of other formulas, so it is taken as level with them, which narrows the chemical potentials' range or fixes them.", "The following capture's numbers are only for information, and aren't settled, since the carrier is loosely trapped, and in GaN such a one's emission came out 0.8 eV too low. At a charge of 0 the defect can capture an electron from the conduction-band bottom, which frees 1.47 eV. The atoms then move, by 2.9 amu^½ Å in mass-weighted distance, and give 0.29 eV to phonons, so the emission peaks at 1.18 eV. Of that relaxation, 0.11 eV is the correction for the cell's size, mostly for the ions' polarisation beyond it. The motion and its forces are only those within the cell. By the forces that set off that motion, the phonons' mean energy is 26 meV, and so the Huang–Rhys factor is 11. That makes the band 0.20 eV wide at half its height in the cold, and 0.30 eV at 300 K. The two states' parabolas cross 1.2 eV up, which is the classical barrier to capture without light. Any error in HSE06's gap passes into these energies.", "With the Fermi level at the valence-band top, the formation energy is 4.88 eV at a charge of +1. By these runs that charge is never stable, and in a larger cell the defect may not keep it.", "N₂ is taken as no richer than at 1000 K and 1 bar, and all else is at 0 K. No growth is in equilibrium with so unstable a crystal. Its own atoms' chemical potentials are on average 0.05 eV higher than those that are used, and one element's may be many times that, which would shift the formation energies, but not the levels."]}, "run_times": {"this_property": ["Our DFT code, r²SCAN single point, 2 runs (10 atoms): 8 s (49 k-points) and 33 s (243 k-points) on 4 vCPUs (Intel Xeon).", "Our DFT code, r²SCAN single point with band energies, 2 runs (10 atoms, 49 k-points): 5 s (bands at 8 k-points) and 15 s (bands at 34 k-points) on 4 vCPUs (AMD EPYC).", "Our DFT code, HSE06 single point with band energies (10 atoms, 81 k-points, bands at 1 k-point): 97 s on 16 vCPUs (AMD EPYC).", "Our DFT code, r²SCAN single point with band energies (10 atoms, 81 k-points, bands at 4 k-points): 11 s on 4 vCPUs (AMD EPYC).", "Our DFT code, r²SCAN DFPT Γ-point phonons, permittivity and Born charges with their ground state (10 atoms, 81 k-points, 200-point k-mesh for the density and further k-points of its own for the field's response): 67 s on 16 vCPUs (AMD EPYC).", "pydefect, finite-size charge corrections, 13 runs: 2 to 5 s each on 4 vCPUs (AMD EPYC), summing to 40 s.", "Its runs, timed or not, include those on the perfect crystal, and any on an element, but not those behind its hull of competing phases."]}}